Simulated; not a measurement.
{"formula": "Cs2Rb(CO3)2", "space_group": "C2/m", "property": "a calculation that gave no result", "of": {"calculation": "magnetocrystalline anisotropy", "settings": {"functional": "r2SCAN", "self-consistent": false}}, "method": {"name": "magnetocrystalline anisotropy, for the crystal as relaxed in r²SCAN", "program": "dft"}, "notes": ["The remaining notes are on the crystal's structure and ground state.", "r²SCAN can give a metal moments that are too large, or that the real one lacks, and can choose the wrong order."], "caution": "The crystal's structure or ground state is in some doubt; see the notes after the results.", "structure": {"cell": {"a": 11.024, "b": 6.023, "c": 7.608, "beta": 122.73}, "sites": [["Cs", "4i", 0.2097, 0, 0.684], ["Rb", "2a", 0, 0, 0], ["C", "4i", 0.4406, 0, 0.2498], ["O", "4i", 0.3067, 0, 0.1852], ["O", "8j", 0.0075, 0.3159, 0.28]], "relaxed_in": "r²SCAN", "starting_structure": "a calculated one from the Alexandria database"}, "ground_state": {"method": "r²SCAN", "program": "dft", "energy_above_hull_meV_per_atom": 19, "magnetic_order": "ferromagnetic", "kind_of_order_is_decided_in_this_method": false}, "notes_on_the_results": {"notes": ["The anisotropy is not settled, since the spins' response to spin–orbit coupling could not be solved.", "The remaining notes are on the crystal's structure and ground state.", "The magnetic order is undecided, since a rougher run with opposed spins, which are slight within the atomic spheres, ended near or below parallel spins and wasn't followed up.", "The ground state's Fermi level lies less than 0.1 eV above a gap of about 0.7 eV, with 1 electron between them for every 11 atoms, and less than 0.1 eV below a gap of about 4.7 eV, with 1 hole between them for every 11 atoms. The crystal's carriers and moments are those of holes in its anions' p bands. A functional without exact exchange spreads such holes too far, and so can a hybrid on the same symmetric structure. A real crystal would probably trap them, on single anions or in bonds between two, and not be a magnetic metal."]}, "run_times": {"this_calculation": ["r²SCAN single point with force-theorem magnetic anisotropy, stopped by an error (11 atoms, 180 k-points, spin-polarised): 35 s on 16 vCPUs (Intel Xeon)."]}}